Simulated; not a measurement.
{"formula": "LaTa2Fe9", "space_group": "R-3m", "property": "orbital make-up of the electronic states", "method": {"name": "r²SCAN, with Löwdin's projections of the states", "program": "our DFT code", "known_error": "In our tests on 61 crystals, our DFT code and VASP agreed within 0.05 eV on a centre and 1 point on a share nine times in ten, but another choice of orbitals often changes a share by 10 to 60% of itself, and typically moves a centre by 0.1 eV, or by 0.3 for an early metal's d and 0.7 for a metal's p."}, "notes": ["Our DFT code projects the states on free atoms' orbitals, made orthogonal by Löwdin's method, and our own script averages over energy, so counts and shares are approximate.", "A shell's centre is the mean energy of the middle 80% of its filled states, over all its element's atoms, and its marks are the means around their 10% and 90% points. Its count includes its share of the bonds, so a formally empty shell has one too.", "Energies are from the Fermi level, and states are counted down to −12 eV, or −17 for La 5d and Ta 5d. A shell may have gaps between its marks, so its centre is a mean and needn't be a level. Weight in a distant band can pull a mark far out, and the centre too.", "Densities of states are of both spins, and are converged to about 5%, except beside narrow peaks and in dips. Those at the Fermi level are averaged over about 0.1 eV, so beside a steep edge they take in its tail.", "The rest of the states lies in shells that aren't named, such as most elements' outer s, or in no orbital, as between the atoms. Most metals' empty p shells aren't projected on, so their neighbours' counts and shares take in part of that weight.", "The d shell of La is wide enough to take in part of the neighbours' states, so its weight in the filled states and at the Fermi level can be too high.", "The f shell of La is empty in the free atom, so its count is mixed in from other states, and its weight in the filled states and at the Fermi level depends much on the projection.", "These states are calculated without spin–orbit coupling, which would split Ta 5d.", "The remaining notes are on the crystal's structure and ground state.", "r²SCAN puts the magnetic metals Cr, Fe and Co too low in energy beside many of their compounds, so one that has been made can seem unstable, most of all where that element is among its competing phases.", "The magnetic orders were compared without spin–orbit coupling, which is strong on Ta, and can change which is lowest.", "r²SCAN can give a metal moments that are too large, or that the real one lacks, and can choose the wrong order."], "values": {"filled_shells": {"La 5d": {"electrons_per_atom": 2.8, "centre_eV": -2.69, "lower_mark_eV": -5.0, "upper_mark_eV": -0.8}, "La 4f": {"electrons_per_atom": 0.3, "centre_eV": -1.69, "lower_mark_eV": -3.8, "upper_mark_eV": -0.4}, "Ta 5d": {"electrons_per_atom": 4.0, "centre_eV": -2.68, "lower_mark_eV": -4.8, "upper_mark_eV": -0.7}, "Fe 3d": {"electrons_per_atom": 6.7, "centre_eV": -2.59, "lower_mark_eV": -4.4, "upper_mark_eV": -0.9}}, "states_at_the_fermi_level_per_eV_per_atom": 0.65, "mean_states_per_eV_per_atom_in_ranges_from_the_fermi_level": {"−1.5 to 0 eV": 1.03, "−0.3 to 0 eV": 0.65, "0 to 0.3 eV": 0.75, "0 to 1.5 eV": 0.97}, "shares_at_the_fermi_level_percent": {"Fe 3d": 57, "Ta 5d": 20, "La 5d": 4, "La 4f": 1, "the rest": 18}, "states_at_the_fermi_level_per_eV_per_atom_of_its_element": {"La 5d": 0.31, "La 4f": 0.052, "Ta 5d": 0.79, "Fe 3d": 0.49}}, "structure": {"cell": {"a": 4.976, "c": 23.97}, "sites": [["La", "3a", 0, 0, 0], ["Ta", "6c", 0, 0, 0.1452], ["Fe", "3b", 0, 0, 0.5], ["Fe", "6c", 0, 0, 0.3331], ["Fe", "18h", 0.1652, 0.8348, 0.2459]], "relaxed_in": "r²SCAN", "starting_structure": "a guess, made by putting other elements into a known structure and scaling its cell"}, "ground_state": {"method": "r²SCAN", "program": "our DFT code", "energy_above_hull_meV_per_atom": 84, "magnetic_order": "ferrimagnetic"}, "notes_on_the_results": {"notes": ["Within 1.5 eV of the Fermi level the density of states, per eV and atom and averaged over about 0.1 eV, is highest (1.61) at −0.95 eV. Within 1.5 eV of the Fermi level it is lowest (0.52) at −0.50 eV."]}, "run_times": {"this_property": ["Our DFT code, r²SCAN single point with density of states (12 atoms, 9×9×9 k-mesh, 16×16×16 k-mesh for the density of states, spin-polarised): 3.0 min on 16 vCPUs (Intel Xeon)."]}}